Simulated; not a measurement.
{"formula": "Cu2In2SeS3", "space_group": "C2", "property": "Seebeck coefficient against doping and temperature", "of": {"carriers": "electrons"}, "method": {"name": "Boltzmann equation at a constant relaxation time, on r²SCAN's bands with spin–orbit coupling", "program": "The DFT code and BoltzTraP2 26.3.1", "known_error": "In our tests on 18 doped crystals with gaps under 1 eV in r²SCAN, it missed 76 measured coefficients by 24 μV/K in the median, and nine in ten by under 100."}, "notes": ["BoltzTraP2 interpolated the bands from 398 k-points that symmetry leaves distinct, and misses further points near the edges by about 2 meV.", "The undoped values hang on the gap, and the coefficient above all on the assumption that electrons and holes have the same relaxation time. At 300 K they hold only for a perfect crystal, since a real one's defects can outnumber so few carriers.", "Each mass is that of one parabolic band with as many electrons and the same conductivity or Seebeck coefficient. Those are of the electrons alone, and count the undoped crystal's own among them.", "The values without an axis are for grains of all orientations side by side. In so low a symmetry the axes are the conductivity's principal ones, which are found anew at each doping and temperature.", "While one sign of carrier conducts, the coefficient depends on how the relaxation time changes with energy, and not on its length. The second set of values has scattering in proportion to the density of states, which in doped crystals missed measurements by more, nearly always falling short, and sometimes had the wrong sign.", "Doping only moves the Fermi level in the static crystal's bands, which is crude at 10²¹ per cm³. Phonon drag and polarons are left out, and whether the crystal can be so doped or so heated isn't calculated.", "The remaining notes are on the crystal's structure and ground state.", "r²SCAN puts Cu's and Ag's filled d levels too high, so such a compound's gap is typically 0.6 to 1.1 eV too narrow, and can close."], "caution": "Some of these results are doubtful; see the notes after them.", "values": {"net_doping_per_cm3": [1e+18, 1e+19, 1e+20, 1e+21], "seebeck_coefficient_microvolt_per_K": {"300 K": [-178, -63, -24, null], "600 K": [-197, -121, -48, null], "900 K": [-126, -142, -71, null]}, "seebeck_coefficient_with_scattering_by_density_of_states_microvolt_per_K": {"300 K": [-117, -18, 1, null], "600 K": [-160, -51, 0, null], "900 K": [-118, -77, -3, null]}, "seebeck_coefficient_by_axis_microvolt_per_K": {"best conducting": {"300 K": [-178, -63, -24, null], "600 K": [-199, -121, -48, null], "900 K": [-130, -143, -72, null]}, "second": {"300 K": [-177, -62, -24, null], "600 K": [-189, -120, -48, null], "900 K": [-119, -140, -72, null]}, "third": {"300 K": [-179, -63, -24, null], "600 K": [-202, -121, -47, null], "900 K": [-130, -142, -70, null]}}, "conductivity_over_relaxation_time_1e18_per_ohm_m_s": {"300 K": [0.29, 2.1, 11, null], "600 K": [0.41, 1.9, 11, null], "900 K": [1.3, 2.1, 10, null]}, "conductivity_over_relaxation_time_by_axis_1e18_per_ohm_m_s": {"best conducting": {"300 K": [0.31, 2.2, 12, null], "600 K": [0.43, 2.0, 11, null], "900 K": [1.3, 2.2, 11, null]}, "second": {"300 K": [0.3, 2.1, 11, null], "600 K": [0.42, 2.0, 11, null], "900 K": [1.3, 2.1, 10, null]}, "third": {"300 K": [0.27, 2.0, 10, null], "600 K": [0.38, 1.8, 10, null], "900 K": [1.2, 2.0, 9.7, null]}}, "undoped_seebeck_coefficient_microvolt_per_K": {"300 K": -375, "600 K": -176, "900 K": -119}, "undoped_seebeck_coefficient_with_scattering_by_density_of_states_microvolt_per_K": {"300 K": -434, "600 K": -192, "900 K": -123}, "undoped_seebeck_coefficient_by_axis_microvolt_per_K": {"best conducting": {"300 K": -320, "600 K": -181, "900 K": -124}, "second": {"300 K": -388, "600 K": -159, "900 K": -110}, "third": {"300 K": -424, "600 K": -189, "900 K": -123}}, "undoped_conductivity_over_relaxation_time_1e18_per_ohm_m_s": {"300 K": 0.0065, "600 K": 0.29, "900 K": 1.2}, "undoped_conductivity_over_relaxation_time_by_axis_1e18_per_ohm_m_s": {"best conducting": {"300 K": 0.0069, "600 K": 0.3, "900 K": 1.2}, "second": {"300 K": 0.0068, "600 K": 0.3, "900 K": 1.2}, "third": {"300 K": 0.0058, "600 K": 0.27, "900 K": 1.1}}, "undoped_carriers_of_each_sign_per_cm3": {"300 K": 1.9e+16, "600 K": 1.1e+18, "900 K": 5.7e+18}, "fermi_level_above_the_conduction_band_bottom_eV": {"300 K": [0.03, 0.17, 0.49, null], "600 K": [0.0, 0.14, 0.48, null], "900 K": [0.06, 0.13, 0.46, null]}, "conductivity_mass_in_electron_masses": {"300 K": [0.096, 0.13, 0.26, null], "600 K": [0.12, 0.15, 0.26, null], "900 K": [0.15, 0.17, 0.27, null]}, "seebeck_mass_in_electron_masses": {"300 K": [0.079, 0.099, 0.17, null], "600 K": [0.092, 0.11, 0.17, null], "900 K": [0.11, 0.12, 0.18, null]}, "highest_power_factor_over_relaxation_time_1e10_W_per_m_K2_s": {"300 K": 0.98, "600 K": 2.8, "900 K": 5.5}, "doping_at_that_power_factor_per_cm3": {"300 K": 2e+18, "600 K": 1e+19, "900 K": 5e+19}, "seebeck_coefficient_at_that_power_factor_microvolt_per_K": {"300 K": -131, "600 K": -114, "900 K": -95}, "with_a_coefficient_of_at_least_100_microvolt_per_K": {"highest_power_factor_over_relaxation_time_1e10_W_per_m_K2_s": {"900 K": 5.4}, "doping_at_that_power_factor_per_cm3": {"900 K": 4e+19}, "seebeck_coefficient_at_that_power_factor_microvolt_per_K": {"900 K": -101}}, "gap_of_these_bands_eV": 0.28}, "structure": {"cell": {"a": 12.565, "b": 5.593, "c": 5.586, "beta": 116.28}, "sites": [["Cu", "4c", 0.1324, 0, 0.3984], ["In", "4c", 0.1263, 0.4805, 0.8717], ["Se", "2a", 0, 0.7727, 0], ["S", "2b", 0, 0.2086, 0.5], ["S", "4c", 0.25, 0.7368, 0.7243]], "relaxed_in": "r²SCAN", "starting_structure": "a calculated one from the Open Quantum Materials Database"}, "ground_state": {"method": "r²SCAN", "program": "dft", "energy_above_hull_meV_per_atom": 3, "magnetic_order": "none"}, "notes_on_the_results": {"notes": ["The undoped crystal's own electrons and holes change the coefficient by 10 μV/K or more up to 10¹⁸ per cm³ at 600 K and up to 10¹⁹ at 900 K, and the second set's often at heavier doping and lower temperature too. Those values hang on the gap, and on giving electrons and holes the same relaxation time. r²SCAN usually makes a gap too narrow. HSE06 gives these bands a gap of 1.09 eV.", "The bands have a gap of 0.28 eV, against a gap of 0.29 eV without spin–orbit coupling.", "Within 0.3 eV of their bottom, the conduction bands have minima at Γ (one valley).", "A null Seebeck coefficient at one doping is where the Fermi level would lie over 0.5 eV beyond the gap, which wasn't calculated.", "The highest power factor is sought among the dopings of 10¹⁷ to 10²¹ per cm³ that give the coefficient the carriers' own sign, and leave the Fermi level within 0.5 eV of the gap. At 900 K its coefficient is under 100 μV/K in size, so the carriers' own conduction of heat would leave a poor thermoelectric."]}, "run_times": {"this_property": ["r²SCAN+SOC single point with band energies, 4 runs (8 atoms, 120 k-points): from 23 s (bands at 35 k-points) to 47 s (bands at 160 k-points) on 16 vCPUs (AMD EPYC), summing to 2.4 min.", "BoltzTraP2, band interpolation and Boltzmann transport (8 atoms, 12 bands, 398 irreducible k-points): 23 s on 4 vCPUs (AMD EPYC).", "BoltzTraP2, band interpolation and search for valleys (8 atoms, 12 bands, 398 irreducible k-points): 22 s on 4 vCPUs (AMD EPYC).", "Together these used 41 vCPU-minutes."]}}